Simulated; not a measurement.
{"formula": "YVO4", "space_group": "I4_1/amd", "property": "core-level shift in X-ray photoemission", "of": {"line": "V 2p", "reference": "vanadium, in space group 229"}, "method": {"name": "r²SCAN without spin–orbit coupling, with a core electron taken out of one atom in a supercell of 48 atoms, and the valence electrons relaxed (ΔSCF). Our own script subtracts the reference crystal's result", "program": "VASP 6.6.1, with our DFT code and pydefect 0.10.1 for a charged supercell's images", "known_error": "In our tests on 16 lines of oxides with a gap, 11 shifts were 0.4 to 1.5 eV above the measured ones, by 1.1 on average, and the others, which were Ti's and those of the narrow-gap Bi₂O₂Se, were up to 0.8 below them."}, "notes": ["The hole leaves the supercell charged. The screening part includes a correction of +0.61 eV for its periodic images, with the electrons' permittivity of 3.7 to 4.5 that our DFT code gives in r²SCAN.", "Counted from the valence band's top, as the known error's measurements of such crystals are too, a shift tells as much of that top as of the atom's charge. Counted from the Fermi level, as most spectra are, the line would lie higher by up to that top's real distance from the conduction band. The top is r²SCAN's, whose error differs between kinds of state, so a small shift between two crystals with unlike tops may be the functional's.", "A positive shift is a higher binding energy than the reference's. The initial-state part is from the level's depth in the ground state, and the screening part is positive where the hole is screened less well than in the reference. Satellites, vibrations and surfaces are left out.", "The level's depth is from the crystal's own cell, and the screening part from two runs of the supercell with the same settings, with the hole and without. There the hole's atom is a species of its own, and the others may have softer PAW files.", "The reference was calculated at its measured structure.", "The remaining notes are on the crystal's structure and ground state.", "In our tests on thirteen oxides of pentavalent V, the gap in r²SCAN was from 13% narrower than the measured one to 30% wider, and more often wider."], "caution": "The crystal's structure or ground state is in some doubt; see the notes after the results.", "values": {"binding_energy_from_the_valence_band_top_eV": 514.3, "binding_energy_shift_eV": 2.2, "initial_state_part_eV": 0.02, "screening_part_eV": 2.18, "counted_from": "the valence band's top", "reference_counted_from": "the Fermi level"}, "structure": {"origin_choice": 2, "cell": {"a": 7.129, "c": 6.284}, "sites": [["Y", "4a", 0, 0.75, 0.125], ["V", "4b", 0, 0.25, 0.375], ["O", "16h", 0, 0.066, 0.2014]], "relaxed_in": "r²SCAN", "starting_structure": "a measured one from the Crystallography Open Database"}, "ground_state": {"method": "r²SCAN", "program": "our DFT code", "energy_above_hull_meV_per_atom": 0, "magnetic_order": "none"}, "notes_on_the_results": {"notes": ["The remaining notes are on the crystal's structure and ground state.", "Only estimates put some other structures of this formula higher, so one may still be lower. They rest on stored DFT results in our DFT code's r²SCAN and our DFT code's r²SCAN+rVV10, shifted by a fit to the scale of our DFT code's r²SCAN. Only the shift depends on structures that a learned potential relaxed."]}, "run_times": {"this_property": ["Our DFT code, r²SCAN DFPT permittivity and Born charges with their ground state (12 atoms, 4×4×4 k-mesh, 4×4×4 k-mesh for the density and further k-points of its own for the field's response): 7 s on 4 vCPUs (AMD EPYC).", "pydefect, image-charge correction: 2 s on 4 vCPUs (AMD EPYC).", "Its runs, timed or not, include those on its reference."]}}